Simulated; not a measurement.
{"formula": "CuTeF6", "space_group": "C2/c", "property": "effective masses", "method": {"name": "r²SCAN without spin–orbit coupling or phonons, as the bare bands' conductivity masses, averaged over each edge's carriers at 300 K", "program": "The DFT code and BoltzTraP2 26.3.1"}, "notes": ["A carrier's mass is the harmonic mean over directions.", "The distance to the next band is the least at one k-point, among the states within 0.1 eV of the edge.", "The masses are averaged over magnetic domains.", "The moments are held in their order, which a real crystal may have lost at 300 K. Another order, even of nearly the same energy, can halve or double a heavy mass.", "Values are capped at 50 mₑ. A heavier mass is only rough, and the interpolation's noise can make it far too light.", "Coordinates of k are in the reciprocal axes of the conventional cell.", "The remaining notes are on the crystal's structure and ground state.", "r²SCAN can choose the wrong magnetic order, or give one to a crystal that really has none."], "caution": "Some of these results are doubtful; see the notes after them.", "structure": {"cell": {"a": 5.2, "b": 8.773, "c": 9.82, "beta": 93.95}, "sites": [["Cu", "4e", 0, 0.3294, 0.25], ["Te", "4a", 0, 0, 0], ["F", "8f", 0.1331, 0.1719, 0.3738], ["F", "8f", 0.1632, 0.4822, 0.3705], ["F", "8f", 0.1691, 0.1544, 0.8802]], "relaxed_in": "r²SCAN", "starting_structure": "a calculated one from the Alexandria database"}, "values": {"electron_mass_mₑ": 7.0, "electron_masses_by_direction_mₑ": {"along b": 3.2, "at 2° from the normal to the bc plane": 9.9, "at 2° from c": "over 50"}, "electron_density_of_states_mass_mₑ": 7.4, "effective_density_of_conduction_states_at_300_K_per_cm3": 5e+20, "conduction_bottom_at": "zone-boundary point k = (0, 0, 0.5)", "distance_to_the_next_conduction_band_of_its_spin_eV": 2.95, "hole_mass_mₑ": 2.6, "hole_masses_by_direction_mₑ": {"at 23° from a": 1.2, "along [101]": 4.8, "along b": 7.8}, "hole_density_of_states_mass_mₑ": 4.2, "effective_density_of_valence_states_at_300_K_per_cm3": 2.1e+20, "valence_top_at": "zone-boundary point k = (0.5, 0.5, 0)", "distance_to_the_next_valence_band_of_its_spin_eV": 0.4}, "ground_state": {"method": "r²SCAN", "program": "dft", "energy_above_hull_meV_per_atom": 123, "magnetic_order": "antiferromagnetic"}, "notes_on_the_results": {"notes": ["Electrons, whose edge lies at the zone-boundary point k = (0, 0, 0.5): 3.25 mₑ along b, 9.90 at 2° from the normal to the bc plane and 52 at 2° from c, with a harmonic mean of 7.01. Their density-of-states mass, with all bands and valleys, is 7.39 mₑ. At the edge's own wavevector, the next band of its spin lies 3.30 eV higher. Among the states within 0.1 eV of the edge, that vertical distance falls to about 2.95 eV.", "HSE06 puts the valence top near k = (0.25, 1, 0.25), so the holes' masses may differ from these.", "The gap of these bands, 0.67 eV, is well under HSE06's, 3.08, but HSE06 can overstate the gaps of such compounds, so either may be the nearer.", "The remaining notes are on the crystal's structure and ground state.", "The crystal's relaxation began in space group P-31c with 16 atoms in the primitive cell, and didn't keep that symmetry.", "Against the structure on which the magnetic orders were first compared, the lowest one's relaxation strains the crystal by up to 4.2% and shifts atoms by up to 0.11 Å.", "Without a U, the gap in r²SCAN of a compound with moments on an open d shell can be several times too narrow."], "on_the_method": {"known_error": "We have no test on magnets or on bands as narrow as its electrons', whose masses depend strongly on the functional, and whose real carriers often hop as small polarons."}}, "run_times": {"this_property": ["r²SCAN single point with band energies, 5 runs (16 atoms, 196 k-points, spin-polarised): from 48 s (bands at 132 k-points) to 2.1 min (bands at 320 k-points) on 16 vCPUs (AMD EPYC), summing to 6.0 min.", "BoltzTraP2, band interpolation and Boltzmann transport (16 atoms, 6 bands, 656 irreducible k-points): 16 s on 4 vCPUs (AMD EPYC).", "Together these used 97 vCPU-minutes."]}}